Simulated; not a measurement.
{"formula": "VF4", "space_group": "P2_1/c", "property": "refractive index and optical absorption", "method": {"name": "r²SCAN+U+rVV10 by independent particles, moved to HSE06's gap, without excitons, local fields, phonons or spin–orbit coupling", "program": "dft", "known_error": "We have no test on magnets, and in our tests on 54 other crystals with direct gaps over 1.2 eV, it missed the refractive index measured below the gap by 3% on average."}, "notes": ["In a magnet one shift for all transitions is crude, and those within an ion's own shell, which colour many such crystals, are missing. Local fields would lower the index and the absorption most for light polarised perpendicular to its layers. In our tests on four layered semiconductors, that index less the one within the layers was 0.2 to 0.6 too high, so a large birefringence may be half the real one, and a small one many times too small or of the wrong sign.", "The onsets share the error of HSE06's gap. In our tests on 44 magnetic insulators of 3d metals, HSE06 missed the measured gap, mostly an edge of absorption, by 0.7 eV on average, and was usually too wide.", "Coordinates of k are in the reciprocal axes of the conventional cell.", "The remaining notes are on the crystal's structure and ground state.", "In our tests on five chlorides and bromides, the gap in r²SCAN with a U was up to 1.5 eV too narrow. We have tested no fluoride, whose gap may be several eV too narrow.", "r²SCAN+U+rVV10 can choose the wrong magnetic order, or give one to a crystal that really has none.", "A U can give moments to a compound with one d electron that really has none, as it does the metal SrVO₃, and VO₂, whose ions really pair."], "caution": "Some of these results are doubtful; see the notes after them.", "structure": {"cell": {"a": 5.205, "b": 4.931, "c": 5.333, "beta": 118.09}, "sites": [["V", "2a", 0, 0, 0], ["F", "4e", 0.1056, 0.1878, 0.3516], ["F", "4e", 0.3503, 0.6253, 0.6355]], "relaxed_in": "r²SCAN+U+rVV10 (U = 1 eV on V)", "starting_structure": "a measured one from the Crystallography Open Database"}, "values": {"refractive_index_at_long_wavelengths": 1.69, "electronic_permittivity": 2.84, "refractive_index_at_589_nm": 1.71, "refractive_index_at_589_nm_by_polarisation": {"at 6° from c": 1.6, "along b": 1.65, "nearly perpendicular to the bc plane": 1.88}, "birefringence_at_long_wavelengths": 0.255, "birefringence_at_589_nm": 0.274, "abbe_number": 34, "onset_of_direct_absorption_at_1_per_μm_eV": 4.12, "onset_above_band_gap_eV": 0.09, "onset_of_direct_absorption_at_10_per_μm_eV": 4.94, "direct_absorption_at_589_nm_per_μm": 0, "efficiency_of_an_ideal_solar_cell_0.5_μm_thick_by_direct_absorption_percent": 0.0}, "ground_state": {"method": "r²SCAN+U+rVV10", "program": "dft", "energy_above_hull_meV_per_atom": 0, "magnetic_order": "antiferromagnetic"}, "notes_on_the_results": {"notes": ["Every transition is moved up by 1.89 eV, which makes the least direct gap 4.05 eV, as in HSE06. The band gap in HSE06 is 4.03 eV, and without phonons nothing is absorbed between the two.", "The transition across r²SCAN+U+rVV10's least direct gap, at the zone-boundary point k = (0, 0.5, 0.5), is forbidden or nearly so: its Kane energy 2|p|²/m is under 0.01 eV. No transition at that point up to 3.0 eV higher has a mean Kane energy of 1 eV.", "Some polarisation reaches 1 per μm at 4.08 eV, but from 4.32 to 4.83 eV none does, and only at 6.25 eV do they all.", "Up to 11 eV, the mean ε₂, smoothed, has peaks of 0.40 at 5.0 eV, 4.9 at 6.6 eV, 3.7 at 7.3 eV and 3.9 at 10.8 eV.", "A weaker band lies below the main absorption, and the onset at 1 per μm may be either's.", "The remaining notes are on the crystal's structure and ground state.", "Its volume ends 6% smaller than in the measured structure from which it began. The calculation leaves out thermal and zero-point expansion."]}, "run_times": {"this_property": ["HSE06 single point with band energies (10 atoms, 64 k-points, bands at 3 k-points, spin-polarised): 2.2 min on 16 vCPUs (AMD EPYC).", "r²SCAN+U+rVV10 single point with independent-particle optics, 2 runs (10 atoms, 300 k-points, spin-polarised): 35 s (1 k-point for the optics, 25 empty bands) and 3.2 min (38 empty bands) on 16 vCPUs.", "Together these used 97 vCPU-minutes."]}}